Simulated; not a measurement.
{"formula": "Ca4Bi2S", "space_group": "I4_1/acd", "property": "orbital make-up of the electronic states", "method": {"name": "r²SCAN+rVV10, with Löwdin's projections of the states", "program": "our DFT code", "known_error": "In our tests on 61 crystals, our DFT code and VASP agreed within 0.05 eV on a centre and 1 point on a share nine times in ten, but another choice of orbitals often changes a share by 10 to 60% of itself, and typically moves a centre by 0.1 eV, or by 0.3 for an early metal's d and 0.7 for a metal's p."}, "notes": ["Our DFT code projects the states on free atoms' orbitals, made orthogonal by Löwdin's method, and our own script averages over energy, so counts and shares are approximate.", "A shell's centre is the mean energy of the middle 80% of its filled states, over all its element's atoms, and its marks are the means around their 10% and 90% points. Its count includes its share of the bonds, so a formally empty shell has one too.", "Energies are from the valence-band top, and states are counted down to −17 eV. A shell may have gaps between its marks, so its centre is a mean and needn't be a level. Weight in a distant band can pull a mark far out, and the centre too.", "The shares of the highest filled and the lowest empty state are means over any states that are degenerate with them. Those within 0.3 eV can differ, since a flatter band nearby can outweigh that state.", "The rest of the states lies in shells that aren't named, such as most elements' outer s, or in no orbital, as between the atoms. Most metals' empty p shells aren't projected on, so their neighbours' counts and shares take in part of that weight.", "The empty d shell of Ca is projected on for the shares, and not for the counts.", "The d shell of Ca is wide enough to take in part of the neighbours' states, so its weight in the filled states can be too high.", "These states are calculated without spin–orbit coupling, which would split Bi 6p.", "The remaining notes are on the crystal's structure and ground state.", "Without spin–orbit coupling, the gap in r²SCAN+rVV10 of a compound of Pb, Bi or Po can be far wider than the real one, as it is in PbTe and Bi₂Te₃.", "With spin–orbit coupling a gap in r²SCAN+rVV10 is usually too narrow, so it needn't be nearer the real one than the gap without."], "caution": "The crystal's structure or ground state is in some doubt; see the notes after the results.", "structure": {"origin_choice": 2, "cell": {"a": 7.277, "c": 33.35}, "sites": [["Ca", "16d", 0, 0.25, 0.2884], ["Ca", "16f", 0.2235, 0.4735, 0.125], ["Bi", "16d", 0, 0.25, 0.056], ["S", "8a", 0, 0.25, 0.375]], "relaxed_in": "r²SCAN+rVV10", "starting_structure": "a calculated one from the Alexandria database"}, "values": {"filled_shells": {"Bi 6s": {"electrons_per_atom": 1.8, "centre_eV": -9.94, "lower_mark_eV": -10.1, "upper_mark_eV": -9.8}, "Bi 6p": {"electrons_per_atom": 4.9, "centre_eV": -1.36, "lower_mark_eV": -2.3, "upper_mark_eV": -0.7}, "S 3p": {"electrons_per_atom": 5.4, "centre_eV": -4.26, "lower_mark_eV": -4.7, "upper_mark_eV": -3.0}}, "shares_within_0.3_eV_of_the_valence_band_top_percent": {"Bi 6p": 78, "Ca 3d": 13, "S 3p": 5, "the rest": 3}, "shares_within_0.3_eV_of_the_conduction_band_bottom_percent": {"Ca 3d": 75, "Bi 6s": 3, "Bi 6p": 2, "the rest": 20}, "shares_of_the_highest_filled_state_percent": {"Bi 6p": 81, "Ca 3d": 11, "S 3p": 6, "the rest": 2}, "shares_of_the_lowest_empty_state_percent": {"Ca 3d": 87, "the rest": 13}}, "ground_state": {"method": "r²SCAN+rVV10", "program": "our DFT code", "energy_above_hull_meV_per_atom": 64, "magnetic_order": "none"}, "notes_on_the_results": {"notes": ["The remaining notes are on the crystal's structure and ground state.", "The ground state's band edges weren't searched for again with spin–orbit coupling, so its gap with that may be too wide."]}, "run_times": {"this_property": ["Our DFT code, r²SCAN+rVV10 single point with density of states, 2 runs (28 atoms, 4×4×4 k-mesh, 8×8×8 k-mesh for the density of states): 82 s to 2.0 min each on 16 vCPUs.", "Of these, the runs added for the analysis of the shells (methods run: r²SCAN+rVV10) used 32 vCPU-minutes.", "Of these, the runs added for the analysis of the band edges (methods run: r²SCAN+rVV10) used 22 vCPU-minutes.", "A calculation may also rest on runs that weren't added for it."]}}